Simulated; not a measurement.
{"formula": "BaSb2Se4", "space_group": "P2_1/c", "property": "point defect", "of": {"defect": "Co on Sb's site", "site": ["Sb", "4e", 0.3956, 0.0347, 0.5936]}, "method": {"name": "r²SCAN+rVV10 supercell at one k-point, searched from several starting structures in PBEsol, corrected for its size, and set against HSE06's band edges", "program": "VASP 6.6.1, with our DFT code for the band edges and the permittivity, and pydefect 0.10.1 for the correction", "known_error": "Twenty-nine levels of Ti to Cu, nearly all in tetrahedral semiconductors, were 0.2 eV from measured ones on average, but both in gaps of over 3.5 eV were 0.8 too high; formation energies were 0.5 eV off for Schottky and Frenkel pairs, nearly all in halides, and a like calculation of neutral oxygen vacancies was 0.8 eV off."}, "notes": ["Charges from +2 to −2 were calculated, in a supercell of 112 atoms whose images lie 12.5 Å apart. There, at one mean-value k-point, away from Γ, VASP relaxed 30 defect structures with PBEsol, and then, with r²SCAN+rVV10, the best at each charge that the defect held. A relaxation stops, often at its first step in the second functional, once it is predicted to gain under 4 meV more in the first or 8 meV in the second, and that gain is counted. One that runs out of steps may have up to 50 meV left. The size correction (after Kumagai and Oba) uses a static permittivity of 17 to 50 by axis. Of three sites it is on the one that is lowest at a charge of 0, by 0.27 and 0.78 eV in PBEsol. Its other charges were started only there, and on another site its levels may differ. Of the four sites that Sb has, only three were calculated.", "The remaining notes are on the crystal's structure and ground state.", "The gap in r²SCAN+rVV10 is typically 20 to 30% too narrow, by our tests."], "structure": {"cell": {"a": 8.572, "b": 20.863, "c": 12.495, "beta": 132.21}, "sites": [["Ba", "4e", 0.1572, 0.1913, 0.1053], ["Ba", "4e", 0.3378, 0.7039, 0.8951], ["Sb", "4e", 0.0106, 0.5058, 0.3551], ["Sb", "4e", 0.1611, 0.6224, 0.1422], ["Sb", "4e", 0.3773, 0.1108, 0.882], ["Sb", "4e", 0.3956, 0.0347, 0.5936], ["Se", "4e", 0.0168, 0.0362, 0.6654], ["Se", "4e", 0.1906, 0.6454, 0.3595], ["Se", "4e", 0.2017, 0.2172, 0.8564], ["Se", "4e", 0.2321, 0.1553, 0.5717], ["Se", "4e", 0.2343, 0.5879, 0.6787], ["Se", "4e", 0.3174, 0.7301, 0.1461], ["Se", "4e", 0.3643, 0.0584, 0.0695], ["Se", "4e", 0.3978, 0.0758, 0.3967]], "relaxed_in": "r²SCAN+rVV10", "starting_structure": "a measured one from the Crystallography Open Database"}, "values": {"host_band_gap_eV": 1.64, "stable_charges": [1, 0, -1, -2], "transition_levels": [{"charges": "+1/0", "above_valence_band_eV": 0.11, "below_conduction_band_eV": 1.53}, {"charges": "0/-1", "above_valence_band_eV": 0.33, "below_conduction_band_eV": 1.31}, {"charges": "-1/-2", "above_valence_band_eV": 1.46, "below_conduction_band_eV": 0.18}], "formation_energy_with_fermi_level_at_valence_band_top_eV": {"+2": 1.17, "+1": 0.69, "0": 0.8, "-1": 1.13, "-2": 2.59}, "formation_energy_with_fermi_level_in_mid_gap_eV": 0.31, "growth_for_these_energies": {"favours_the_defect": "most", "chemical_potentials_from_elements_at_0_K_eV": {"Co": -0.28, "Sb": -0.29}, "in_equilibrium_with": ["solid CoSe₂ from the Materials Project", "solid Ba₄Sb₄Se₁₁ from the Materials Project", "solid CoSbSe (structure by analogy)"]}, "unpaired_electrons": {"+1": null, "0": 2, "-1": 3, "-2": 2}, "capture_of_a_carrier": {"charge_before": 0, "captures": "electron", "zero_phonon_line_eV": 1.31, "relaxation_energy_eV": 0.62, "mean_phonon_energy_meV": 15, "huang_rhys_factor": 41.4, "classical_barrier_to_nonradiative_capture_eV": 0.19, "emission_peak_if_radiative_eV": 0.69, "emission_width_at_300_K_eV": 0.43}}, "ground_state": {"method": "r²SCAN+rVV10", "program": "our DFT code", "energy_above_hull_meV_per_atom": 0, "magnetic_order": "none"}, "notes_on_the_results": {"notes": ["Aligned by the mean electrostatic potential, HSE06's valence-band top lies 0.21 eV below r²SCAN+rVV10's, and its conduction-band bottom 0.16 eV above r²SCAN+rVV10's, whose gap is 1.27 eV with the supercell's settings. These values leave out spin–orbit coupling, which narrows the ground state's gap by 0.07 eV. Unless it is said below, a deep level stays put while those edges move, so its depth changes by that edge's shift.", "At a charge of 0, with two unpaired electrons and 86% of the atoms' spin on one Co, it has 5 Se at 2.39 to 2.52 Å, where Sb had 5 Se at 2.62 to 3.13 Å, and lies 0.5 Å off the site. At a charge of −1, with three unpaired electrons and 89% of the atoms' spin on one Co, it has 4 Se at 2.41 to 2.53 Å, where Sb had 5 Se at 2.62 to 3.13 Å (of which 1 Se is now 3.52 Å away), and lies 0.7 Å off the site. At a charge of +1, with three unpaired electrons and 71% of the atoms' spin on one Co, it has 5 Se at 2.35 to 2.50 Å, where Sb had 5 Se at 2.62 to 3.13 Å, and lies 0.6 Å off the site. At a charge of −2, with two unpaired electrons and 94% of the atoms' spin on one Co, it has 4 Se at 2.41 to 2.55 Å, where Sb had 5 Se at 2.62 to 3.13 Å (of which 1 Se is now 3.53 Å away), and lies 0.6 Å off the site.", "At a charge of 0 the defect can capture an electron from the conduction-band bottom, which frees 1.31 eV. The atoms then move, by 10.7 amu^½ Å in mass-weighted distance, and give 0.62 eV to phonons, so the emission peaks at 0.69 eV. Of that relaxation, 0.09 eV is the correction for the cell's size, mostly for the ions' polarisation beyond it. The motion and its forces are only those within the cell. By the forces that set off that motion, the phonons' mean energy is 15 meV, and so the Huang–Rhys factor is 41. That makes the band 0.23 eV wide at half its height in the cold, and 0.43 eV at 300 K. The two states' parabolas cross 0.19 eV up, which is the classical barrier to capture without light. Any error in HSE06's gap passes into these energies. Stiff modes rule the phonons' mean energy, so the Huang–Rhys factor is a lower bound. This isn't the light of a transition within Co's own d or f shells, which wasn't calculated. In our tests in GaN, this method's emission peaks were 0.15 to 0.9 eV too low.", "Where Co has a partly filled d or f shell, its levels are less sure, since r²SCAN misplaces such a shell. The spin isn't settled, since with one unpaired electron the charge of +1 lies only about 0.04 eV higher than with three. That near the conduction-band bottom, and at so high a charge, (−1/−2) may not lie in the gap at all, given the error of the correction for the cell's size.", "With the Fermi level less than 0.51 eV below the conduction-band bottom its energy is below zero, so it would form until it had pushed the Fermi level back.", "At a charge of +2, where it isn't stable, the last carriers may be the band's own, which only so small a cell holds near the defect. The level (+1/0) lies inside r²SCAN's own valence band, and would leave the gap if it moved with that edge to HSE06's. The level (+1/0) lies so near the valence-band top that the charge +1 may not be stable. The charge 0 is stable by only 0.11 eV, which is within this method's error, so it may not be stable at all. An electron that might trap itself beside it wasn't sought. Only the nearest neighbours are listed, so longer bonds may be left out."]}, "run_times": {"this_property": ["Our DFT code, r²SCAN single point, 2 runs (56 atoms): 21 s (8 k-points) and 43 s (24 k-points) on 16 vCPUs (AMD EPYC).", "Our DFT code, r²SCAN single point with band energies, 6 runs (56 atoms, 8 k-points): from 32 s (bands at 11 k-points) to 1.9 min (bands at 53 k-points) on 16 vCPUs (AMD EPYC), summing to 7.0 min.", "Our DFT code, r²SCAN single point with band energies (56 atoms, 16 k-points, bands at 4 k-points): 3.2 min on 4 vCPUs (Intel Xeon).", "Our DFT code, HSE06 single point with band energies (56 atoms, 4 k-points, bands at 3 k-points): 95 min on 32 vCPUs (Intel Xeon).", "Our DFT code, r²SCAN DFPT Γ-point phonons, permittivity and Born charges with their ground state (56 atoms, 12 k-points, further k-points of its own for the field's response): 17 min on 16 vCPUs (AMD EPYC).", "Our DFT code, r²SCAN DFPT Γ-point phonons with their ground state (56 atoms, 36 k-points): 32 s on one H100 GPU.", "pydefect, finite-size charge corrections, 32 runs: 2 to 4 s each on 4 vCPUs, summing to 88 s.", "Its runs, timed or not, include those on the perfect crystal, and any on an element, but not those behind its hull of competing phases."]}}